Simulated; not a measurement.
{"formula": "TiFePd6", "space_group": "P4/mmm", "property": "magnetic ground state among collinear orders", "method": {"name": "r²SCAN", "program": "dft", "known_error": "On metals of V to Ni other than oxides and halides in our tests, it told rightly whether a magnet has a net moment or is an antiferromagnet in 82 of 96, made strong magnets' net moments 14% too large on average, and gave moments to 13 of 22 that have no magnetic order. Its competing phases and elements may have used any of our builds. Put on one zero, their energies agreed within 0.13 meV per atom in nine of ten, but about one magnetic run in fifty ended in another state."}, "notes": ["The moments are spins alone, and a site's is that within a sphere whose radius is about 0.4 of its atom's shortest bond.", "A label such as Pd1 counts that element's sites, in the structure's order.", "Moments that are too large can reverse the polarisation's sign, as they do in iron.", "r²SCAN puts the magnetic metals Cr, Fe and Co too low in energy beside many of their compounds, so one that has been made can seem unstable, most of all where that element is among its competing phases.", "In our tests r²SCAN made most magnetic metals' net moments too large, a few by over half. A weak moment can be several times too large, and even a large one may not be real."], "caution": "Some of these results are doubtful; see the notes after them.", "values": {"magnetic_order": "ferromagnetic", "kind_of_order_is_decided_in_this_method": true, "net_moment_μB_per_formula_unit": 4.61, "magnetisation_T": 0.46, "site_moments_μB": {"Ti": 0.06, "Fe": 3.64, "Pd1": 0.09, "Pd2": 0.28, "Pd3": 0.16}, "spin_polarisation_at_fermi_level_percent": -20, "list_of_orders": [{"order": "parallel spins", "energy_meV_per_magnetic_atom": 0}, {"order": "spins opposed in half of the Fe–Fe pairs at 3.88 Å and none at 7.75 Å", "energy_meV_per_magnetic_atom": 4.7}, {"order": "spins opposed in 1/4 of the Fe–Fe pairs at 3.88 Å and none at 7.75 Å", "energy_meV_per_magnetic_atom": 20}, {"order": "spins opposed in half of the Fe–Fe pairs at 3.88 Å and all at 7.75 Å", "energy_meV_per_magnetic_atom": 28}, {"order": "spins opposed in all of the Fe–Fe pairs at 3.88 Å and none at 7.75 Å", "energy_meV_per_magnetic_atom": 46}]}, "structure": {"cell": {"a": 3.88, "c": 7.752}, "sites": [["Ti", "1a", 0, 0, 0], ["Fe", "1b", 0, 0, 0.5], ["Pd", "1c", 0.5, 0.5, 0], ["Pd", "1d", 0.5, 0.5, 0.5], ["Pd", "4i", 0, 0.5, 0.2499]], "relaxed_in": "r²SCAN", "starting_structure": "a calculated one, made by putting other elements into a structure from the Materials Project or the Crystallography Open Database and relaxing it with the learned potential PET-OMat"}, "ground_state": {"method": "r²SCAN", "program": "dft", "energy_above_hull_meV_per_atom": 1}, "notes_on_the_results": {"notes": ["By their coarse meshes of k-points, the list's energies can be several meV off.", "The polarisation is averaged over about 0.1 eV, and is negative since it favours the minority spin.", "This is the lowest state found from eight collinear starts. The list's distances and energies, per Fe, are from rougher runs with fewer k-points, on the structure relaxed from parallel spins. With the two compared states relaxed and with the full k-points, the best other state lies 7.5 meV per Fe higher. The list leaves out further states, from +41 up."]}}